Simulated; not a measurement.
{"material": "amorphous SiO₂/largely crystalline HfO₂ with an oxide layer of Pa, at 3.6×10¹⁴ cations/cm²", "family": "thinner and thicker dipole layers between amorphous silica and largely crystalline hafnia", "design": {"dopant": "Pa", "codopant": null, "share": 50, "cations": 4}, "added_cations_1e14_per_cm2": {"Pa": 3.63}, "method": "Learned potentials made this structure. NEP89 quenched the two films, and PET-MAD relaxed them, and then, with every mass set to 25 u, melted the middle of the stack at 5000 K, held it at 3200 K for 4.5 ps, cooled it to 1400 K in 9 ps and then to 100 K, and relaxed it. r²SCAN at 500 eV (PAW, Γ point, dipole correction) then relaxed it for up to 12 steps, towards 0.12 eV/Å. Atoms tagged 0 stayed where the potentials put them, and those tagged 2 moved as one body. The undoped stacks' and crystalline oxides' values were calculated beforehand in the DFT code, with the same PAW files. A threshold shift is the vacuum step of a blank, which is the same stack with a layer of HfO₂, less this stack's. The blank's layer has as many cations as this one. What HSE06 adds to the blank is taken from a blank with eight. No cell was tested for whether bonds still join the silica to the hafnia.", "check_against_measurements": "At this dose the method failed its check. With La, Al and Y, mean shifts from the blank were 0.165 V off, where predicting no shift gives 0.166, though the three came out in the measured order. From the stack with no layer, which wasn't the check's zero, they were 0.05 V off. The measured values were interpolated or scaled from other doses, and the other elements and quantities are unchecked at this one. No measured shift was compared for Pa.", "limits": "There is no silicon channel, gate metal or fixed charge, and the layer was put at the interface by hand. The potentials have no explicit long-range electrostatics. PET-MAD's energies favour large dipoles more than r²SCAN's do, so it probably exaggerates differences between layers. The slab's free faces can set its gap. The melt's height is fixed by an assumed volume for each oxide, which the added thickness mostly repeats.", "note": "This is one small glass. Its step scatters from glass to glass by 0.6 to 1.2 V, depending on the layer, so only the mean of many is a prediction. A state's shares are as the DFT code divides it among the atoms, and another division would give other shares.", "zero_of_the_shifts": "The blank only adds HfO₂ to HfO₂, which should shift nothing, yet its vacuum step lies 0.21 ± 0.05 V from that of the stack with no layer, for an unknown cause. So the zero of these shifts is unsure by about that much, and those from the blank were mostly more negative than the measured ones.", "threshold_shift_of_all_cells_V": {"mean": -0.233, "standard_error": 0.067, "cells": 126, "mean_from_the_stack_with_no_layer": -0.027}, "r2SCAN": {"vacuum_step_hafnia_less_silica_eV": -1.047, "slab_gap_eV": 2.161, "highest_filled_state_shares": {"O": 0.96, "Si": 0.02, "Hf": 0.02, "Pa": 0.0}, "lowest_empty_state_shares": {"O": 0.08, "Si": 0.0, "Hf": 0.0, "Pa": 0.92}, "threshold_shift_V": -0.4, "largest_force_left_eV_per_angstrom": 0.079, "dopants": {"Pa": {"effective_coordination_number": 4.77, "oxygen_bond_angstrom": 2.129, "share_of_its_oxygens_on_Si": 0.12, "share_of_its_oxygens_on_Hf": 0.88}}, "Si_O_Si_bridges": 41, "oxygens_on_one_Si": 14, "O_O_bonds": 0}, "structure_from_the_learned_potentials": {"cell_angstrom": [10.5, 10.5, 28.0], "elements": "O Si O O O O Si O O O Si O O Si O O Si Si Si O O Si O O O Si Si O Si O O O Si O O Si Si O O Si O Si O Si O O O O Si Si O O Si O O Si O O Si O O O O O O O Si O O O Si O O O Hf O O O O O Hf O O Hf O O Hf O O O Hf O O O Hf O O O Hf O Hf O O O O O O O O O O O Hf O O Hf Hf Hf O O Hf O O Hf Hf Hf Hf Hf Hf Hf O O O Hf Hf Hf O O O O O O Hf O Pa Pa O O Pa O O O O O O O O Pa", "tags": "01001000101100110111010010110011010010011000100000010010000101110110111111221222111211221221211221211122211212222211212222212122211111112111121211111111111111", "positions_angstrom": [[7.891, 5.193, 6.323], [9.466, 1.962, 10.406], [6.822, 0.282, 8.052], [1.609, 0.13, 8.003], [1.85, 1.67, 10.263], [0.536, 1.276, 5.881], [8.693, 3.921, 6.987], [8.406, 7.182, 8.024], [9.831, 1.271, 11.818], [0.491, 7.145, 7.916], [8.972, 4.676, 10.085], [7.921, 1.813, 9.86], [2.058, 3.404, 5.373], [9.74, 7.282, 8.962], [9.772, 6.063, 10.042], [7.044, 8.975, 9.977], [4.563, 2.6, 8.261], [3.621, 9.26, 10.646], [1.569, 4.736, 12.994], [7.552, 4.606, 10.841], [5.439, 8.671, 7.756], [8.272, 8.594, 10.947], [3.94, 5.146, 5.234], [1.858, 6.798, 5.643], [5.137, 4.555, 11.97], [4.308, 0.776, 5.932], [6.711, 4.25, 12.188], [4.804, 2.936, 14.951], [6.03, 9.64, 8.906], [7.02, 7.79, 5.85], [4.985, 6.742, 9.955], [9.071, 4.992, 16.194], [7.302, 1.797, 8.318], [9.607, 8.546, 9.956], [4.41, 7.724, 5.488], [0.564, 7.515, 6.32], [7.838, 6.8, 13.377], [9.622, 7.086, 5.692], [4.414, 2.258, 5.184], [2.93, 2.647, 10.975], [1.632, 8.568, 14.354], [1.221, 1.483, 8.805], [6.127, 2.892, 8.359], [3.434, 6.524, 5.97], [8.853, 2.119, 14.457], [3.928, 3.719, 7.307], [5.436, 10.142, 5.575], [4.317, 1.161, 7.524], [8.194, 6.815, 6.443], [3.628, 3.622, 5.718], [8.135, 2.38, 7.034], [0.1, 4.634, 13.71], [0.884, 2.815, 6.302], [3.536, 6.479, 7.58], [10.159, 1.319, 9.103], [1.424, 10.497, 6.381], [8.848, 4.271, 8.547], [2.868, 0.084, 5.645], [5.616, 8.594, 6.139], [9.88, 3.499, 10.71], [0.703, 9.109, 6.062], [9.252, 6.758, 14.215], [2.042, 3.792, 11.76], [4.779, 10.164, 9.882], [10.112, 3.799, 6.213], [3.941, 2.91, 9.729], [3.56, 6.806, 9.153], [1.507, 2.741, 7.818], [2.723, 5.86, 10.17], [8.002, 7.23, 11.795], [10.035, 5.544, 14.999], [3.006, 8.333, 9.469], [2.127, 7.747, 17.659], [9.862, 3.04, 18.451], [10.116, 0.558, 21.287], [8.369, 9.942, 21.0], [6.95, 5.595, 19.037], [6.617, 9.62, 22.812], [8.367, 7.218, 20.808], [8.364, 1.968, 20.8], [8.332, 1.578, 18.57], [3.467, 5.464, 16.497], [3.738, 1.861, 12.108], [4.866, 8.472, 22.389], [5.216, 7.156, 17.808], [4.633, 9.745, 17.886], [1.365, 8.474, 22.392], [1.365, 4.695, 21.002], [1.482, 0.696, 14.292], [4.865, 9.942, 20.997], [8.365, 3.219, 22.386], [3.236, 5.951, 19.16], [8.366, 4.693, 21.0], [2.628, 4.476, 14.219], [10.149, 1.17, 15.603], [3.117, 1.927, 22.756], [3.12, 7.178, 22.765], [2.011, 6.302, 12.77], [6.616, 5.807, 21.291], [3.578, 1.218, 16.648], [8.211, 0.919, 13.104], [2.282, 9.822, 11.467], [4.864, 4.694, 21.001], [6.612, 7.179, 22.76], [6.615, 1.927, 22.754], [4.389, 6.752, 13.695], [1.162, 0.312, 16.988], [4.862, 7.219, 20.805], [4.369, 8.465, 11.899], [4.864, 1.968, 20.8], [10.112, 1.926, 22.759], [1.365, 9.943, 20.999], [3.115, 0.558, 21.285], [1.362, 7.221, 20.81], [6.39, 0.084, 13.418], [5.098, 8.737, 13.852], [8.367, 8.471, 22.391], [5.078, 1.665, 13.479], [3.114, 9.62, 22.812], [1.362, 1.97, 20.802], [4.864, 3.219, 22.386], [10.117, 9.618, 22.816], [10.113, 7.176, 22.768], [1.53, 5.713, 17.95], [10.115, 5.809, 21.294], [1.117, 1.783, 18.547], [1.364, 3.221, 22.388], [6.618, 0.556, 21.284], [3.114, 5.809, 21.293], [4.059, 6.195, 11.677], [7.285, 5.259, 13.34], [10.122, 0.667, 19.237], [0.921, 2.736, 15.998], [4.71, 1.215, 18.465], [8.71, 4.656, 18.122], [2.615, 10.086, 15.657], [6.615, 4.367, 22.814], [3.864, 8.377, 15.525], [4.057, 0.05, 14.259], [4.554, 3.195, 17.971], [9.639, 10.187, 14.212], [10.115, 4.366, 22.816], [2.761, 6.739, 14.844], [3.114, 4.367, 22.816], [2.947, 3.184, 15.933], [5.177, 5.139, 18.03], [6.817, 2.636, 12.602], [8.707, 9.643, 12.048], [3.719, 8.252, 18.805], [8.743, 0.736, 16.885], [2.922, 0.783, 19.214], [0.902, 6.014, 15.838], [7.31, 3.241, 17.971], [10.298, 5.746, 18.93], [6.546, 0.723, 19.142], [1.938, 3.731, 18.075], [6.856, 7.861, 14.082], [0.686, 9.816, 12.841]]}, "structure_after_r2SCAN": {"cell_angstrom": [10.5, 10.5, 28.0], "elements": "O Si O O O O Si O O O Si O O Si O O Si Si Si O O Si O O O Si Si O Si O O O Si O O Si Si O O Si O Si O Si O O O O Si Si O O Si O O Si O O Si O O O O O O O Si O O O Si O O O Hf O O O O O Hf O O Hf O O Hf O O O Hf O O O Hf O O O Hf O Hf O O O O O O O O O O O Hf O O Hf Hf Hf O O Hf O O Hf Hf Hf Hf Hf Hf Hf O O O Hf Hf Hf O O O O O O Hf O Pa Pa O O Pa O O O O O O O O Pa", "tags": "01001000101100110111010010110011010010011000100000010010000101110110111111221222111211221221211221211122211212222211212222212122211111112111121211111111111111", "positions_angstrom": [[7.891, 5.193, 6.323], [9.484, 1.952, 10.365], [6.822, 0.282, 8.052], [1.609, 0.13, 8.003], [1.841, 1.651, 10.261], [0.536, 1.276, 5.881], [8.693, 3.921, 6.987], [8.406, 7.182, 8.024], [9.894, 1.22, 11.743], [0.491, 7.145, 7.916], [9.031, 4.671, 10.075], [7.928, 1.818, 9.86], [2.058, 3.404, 5.373], [9.74, 7.282, 8.962], [9.823, 6.064, 10.042], [7.042, 8.977, 9.972], [4.563, 2.6, 8.261], [3.666, 9.262, 10.628], [1.667, 4.773, 12.924], [7.632, 4.623, 10.856], [5.439, 8.671, 7.756], [8.274, 8.604, 10.927], [3.94, 5.146, 5.234], [1.858, 6.798, 5.643], [5.253, 4.547, 11.985], [4.308, 0.776, 5.932], [6.826, 4.259, 12.211], [4.891, 2.908, 14.814], [6.03, 9.64, 8.906], [7.02, 7.79, 5.85], [5.078, 6.727, 9.903], [9.206, 5.079, 16.087], [7.302, 1.797, 8.318], [9.612, 8.55, 9.946], [4.41, 7.724, 5.488], [0.564, 7.515, 6.32], [7.936, 6.82, 13.363], [9.622, 7.086, 5.692], [4.414, 2.258, 5.184], [2.933, 2.63, 10.945], [1.753, 8.568, 14.264], [1.221, 1.483, 8.805], [6.127, 2.892, 8.359], [3.434, 6.524, 5.97], [9.085, 2.17, 14.326], [3.928, 3.719, 7.307], [5.436, 10.142, 5.575], [4.317, 1.161, 7.524], [8.194, 6.815, 6.443], [3.628, 3.622, 5.718], [8.135, 2.38, 7.034], [0.204, 4.682, 13.645], [0.884, 2.815, 6.302], [3.536, 6.479, 7.58], [10.149, 1.322, 9.049], [1.424, 10.497, 6.381], [8.848, 4.271, 8.547], [2.868, 0.084, 5.645], [5.616, 8.594, 6.139], [9.93, 3.478, 10.68], [0.703, 9.109, 6.062], [9.406, 6.832, 14.105], [2.073, 3.788, 11.713], [4.793, 10.197, 9.869], [10.112, 3.799, 6.213], [3.933, 2.913, 9.712], [3.626, 6.785, 9.14], [1.507, 2.741, 7.818], [2.825, 5.826, 10.165], [8.0, 7.24, 11.774], [10.174, 5.622, 14.91], [3.075, 8.309, 9.466], [2.336, 7.871, 17.48], [10.011, 3.158, 18.311], [10.304, 0.662, 21.073], [8.556, 10.046, 20.786], [7.112, 5.733, 18.883], [6.804, 9.724, 22.598], [8.555, 7.322, 20.594], [8.552, 2.072, 20.587], [8.48, 1.696, 18.398], [3.67, 5.528, 16.359], [3.768, 1.84, 12.048], [5.053, 8.576, 22.176], [5.386, 7.27, 17.665], [4.767, 9.876, 17.621], [1.552, 8.578, 22.179], [1.552, 4.799, 20.789], [1.552, 0.64, 14.119], [5.053, 10.047, 20.784], [8.553, 3.323, 22.173], [3.453, 6.087, 18.959], [8.554, 4.797, 20.787], [2.721, 4.49, 14.138], [10.292, 1.138, 15.489], [3.304, 2.031, 22.543], [3.308, 7.282, 22.551], [2.142, 6.323, 12.694], [6.803, 5.911, 21.078], [3.571, 1.335, 16.529], [8.302, 0.948, 13.061], [2.326, 9.812, 11.43], [5.051, 4.799, 20.788], [6.8, 7.283, 22.546], [6.802, 2.031, 22.541], [4.545, 6.772, 13.62], [1.255, 0.182, 16.83], [5.049, 7.323, 20.591], [4.462, 8.49, 11.86], [5.051, 2.072, 20.587], [10.3, 2.03, 22.546], [1.553, 10.048, 20.786], [3.303, 0.662, 21.072], [1.55, 7.325, 20.597], [6.493, 0.089, 13.359], [5.248, 8.782, 13.787], [8.555, 8.575, 22.177], [5.162, 1.669, 13.361], [3.302, 9.724, 22.599], [1.55, 2.075, 20.589], [5.052, 3.323, 22.173], [10.305, 9.722, 22.602], [10.3, 7.28, 22.555], [1.684, 5.87, 17.842], [10.303, 5.913, 21.081], [1.276, 1.841, 18.264], [1.551, 3.326, 22.175], [6.805, 0.66, 21.071], [3.302, 5.914, 21.08], [4.196, 6.191, 11.631], [7.414, 5.265, 13.365], [10.293, 0.779, 19.011], [1.091, 2.594, 16.108], [4.866, 1.337, 18.267], [8.881, 4.753, 18.017], [2.726, 10.1, 15.538], [6.802, 4.472, 22.601], [4.005, 8.41, 15.418], [4.186, 0.08, 14.184], [4.703, 3.293, 17.723], [9.704, 10.157, 14.144], [10.302, 4.471, 22.603], [2.914, 6.794, 14.743], [3.301, 4.472, 22.603], [3.116, 3.327, 15.898], [5.37, 5.238, 17.927], [6.945, 2.641, 12.586], [8.725, 9.645, 12.022], [3.938, 8.387, 18.628], [8.82, 0.83, 16.72], [3.101, 0.858, 19.015], [1.05, 6.065, 15.749], [7.421, 3.387, 17.844], [10.448, 5.881, 18.775], [6.702, 0.826, 18.934], [2.103, 3.903, 17.913], [6.978, 7.868, 14.112], [0.709, 9.753, 12.773]]}, "run_times": ["melt and quench of 2 cells with the learned potential PET-MAD, 64 runs (158 atoms): 2,570 to 5,644 s each on 4 vCPUs (AMD EPYC, Intel Xeon).", "r²SCAN relaxation, 128 runs (158 atoms): 248 to 4,506 s each on 16 vCPUs (AMD EPYC, Intel Xeon).", "HSE06 single point, 4 runs (158 atoms): 393 to 903 s each on 16 vCPUs (AMD EPYC, Intel Xeon)."]}